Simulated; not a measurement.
{"formula": "Y2Ru2B2C", "space_group": "C2/m", "property": "Bader charges", "method": {"name": "r²SCAN, with Bader's analysis of the density", "program": "our DFT code", "known_error": "In our tests on over 100 crystals, our DFT code's and VASP's mean charges of an element differed by 0.01 e in the median, and by about 0.3 e at most, in perchlorates, where our DFT code's match a calculation with all the electrons."}, "notes": ["A Bader charge is not an oxidation state: in a salt it's usually smaller, and in an alloy it also counts how the atoms share the space.", "Our own script averages the atoms' charges, and gives any maximum of the density on a bond between two like atoms of a non-metal or metalloid to those atoms.", "Electrons between the atoms, as in an electride, count as an atom's unless the density has a maximum there."], "structure": {"cell": {"a": 10.767, "b": 3.67, "c": 6.585, "beta": 126.69}, "sites": [["Y", "4i", 0.4365, 0, 0.6823], ["Ru", "4i", 0.2055, 0, 0.1032], ["B", "4i", 0.185, 0, 0.7486], ["C", "2a", 0, 0, 0]], "relaxed_in": "r²SCAN", "starting_structure": "a calculated one from the Alexandria database"}, "values": {"mean_charges_e": {"Y": 1.78, "Ru": -0.4, "B": -0.69, "C": -1.36}, "mean_basin_volumes_Å3": {"Y": 14.8, "Ru": 17.6, "B": 13.6, "C": 12.4}}, "ground_state": {"method": "r²SCAN", "program": "our DFT code", "energy_above_hull_meV_per_atom": 11, "magnetic_order": "none"}, "run_times": {"this_property": ["Our DFT code, r²SCAN single point with Bader charges (7 atoms, 864 k-points): 10 s on 16 vCPUs (AMD EPYC)."]}}